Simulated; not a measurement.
{"formula": "CsCuS4", "space_group": "P2_12_12_1", "property": "point defect", "of": {"defect": "Br on S's site", "site": ["S", "4a", 0.1818, 0.9007, 0.0963]}, "method": {"name": "r²SCAN+rVV10 supercell at one k-point, searched from several starting structures in PBEsol, corrected for its size, and set against HSE06's band edges", "program": "VASP 6.6.1, with our DFT code for the band edges and the permittivity, and pydefect 0.10.1 for the correction"}, "notes": ["Charges from +1 to −1 were calculated, in a supercell of 48 atoms whose images lie 10.2 Å apart. There, at one mean-value k-point, away from Γ, VASP relaxed 14 defect structures with PBEsol, and then, with r²SCAN+rVV10, the best at each charge that the defect held. A relaxation stops, often at its first step in the second functional, once it is predicted to gain under 4 meV more in the first or 8 meV in the second, and that gain is counted. One that runs out of steps may have up to 50 meV left. The size correction (after Kumagai and Oba) uses a static permittivity of 5.4 to 8.6 by axis. Of three sites it is on the one that is lowest at a charge of +1, by 0.43 and 1.22 eV in PBEsol. Its other charges were started only there, and on another site its levels may differ. Of the four sites that S has, only three were calculated.", "The remaining notes are on the crystal's structure and ground state.", "r²SCAN+rVV10 puts Cu's and Ag's filled d levels too high, so such a compound's gap is typically 0.6 to 1.1 eV too narrow, and can close."], "caution": "Some of these results are doubtful; see the notes after them.", "structure": {"cell": {"a": 5.208, "b": 8.713, "c": 13.472}, "sites": [["Cs", "4a", 0.1633, 0.0713, 0.3353], ["Cu", "4a", 0.0338, 0.1423, 0.0623], ["S", "4a", 0.0682, 0.568, 0.9239], ["S", "4a", 0.1212, 0.706, 0.5926], ["S", "4a", 0.1506, 0.3597, 0.8486], ["S", "4a", 0.1818, 0.9007, 0.0963]], "relaxed_in": "r²SCAN+rVV10", "starting_structure": "a measured one from the Crystallography Open Database"}, "values": {"host_band_gap_eV": 2.85, "stable_charges": [1, 0, -1], "transition_levels": [{"charges": "+1/0", "above_valence_band_eV": 0.61, "below_conduction_band_eV": 2.24}, {"charges": "0/-1", "above_valence_band_eV": 1.35, "below_conduction_band_eV": 1.5}], "formation_energy_with_fermi_level_at_valence_band_top_eV": {"+1": 0.6, "0": 1.21, "-1": 2.56}, "formation_energy_with_fermi_level_in_mid_gap_eV": 1.14, "growth_for_these_energies": {"favours_the_defect": "most", "chemical_potentials_from_elements_at_0_K_eV": {"Br": -1.53, "S": -0.05}, "in_equilibrium_with": ["solid Cs₂S₅ from the Materials Project", "solid CuS₂ from the Materials Project", "solid CsCu₃S₃ from Alexandria", "solid CsBr from the Materials Project"]}, "unpaired_electrons": {"+1": 0, "0": 1, "-1": 0}, "capture_of_a_carrier": {"charge_before": 0, "captures": "electron", "zero_phonon_line_eV": 1.5, "relaxation_energy_eV": 0.23, "mean_phonon_energy_meV": 23, "huang_rhys_factor": 10.3, "classical_barrier_to_nonradiative_capture_eV": 1.72, "emission_peak_if_radiative_eV": 1.27, "emission_width_at_300_K_eV": 0.27}}, "ground_state": {"method": "r²SCAN+rVV10", "program": "our DFT code", "energy_above_hull_meV_per_atom": 5, "magnetic_order": "none"}, "notes_on_the_results": {"notes": ["Aligned by the mean electrostatic potential, HSE06's valence-band top lies 0.55 eV below r²SCAN+rVV10's, and its conduction-band bottom 0.31 eV above r²SCAN+rVV10's, whose gap is 1.99 eV with the supercell's settings. Unless it is said below, a deep level stays put while those edges move, so its depth changes by that edge's shift.", "At a charge of +1, it has 1 Cu at 2.54 Å and 1 S at 2.83 Å, where S had 1 S at 2.05 Å and 1 Cu at 2.29 Å, and one S atom has moved 0.8 Å away from the defect's site. At a charge of 0, with one unpaired electron and 71% of the atoms' spin on three S and two Cu, it has 1 Cu at 2.47 Å, where S had 1 S at 2.05 Å and 1 Cu at 2.29 Å (of which 1 S is now 3.39 Å away), and 2 S atoms have moved 1.6 to 2.1 Å off their sites. At a charge of −1, it has 1 Cu at 2.55 Å, where S had 1 S at 2.05 Å and 1 Cu at 2.29 Å (of which 1 S is now 3.50 Å away), and lies 0.3 Å off the site, and 2 S atoms have moved 1.8 to 2.2 Å off their sites.", "These energies put the crystal 5 meV per atom above its competing phases of other formulas, which is within the functional's error, so it is taken as level with them, which narrows the chemical potentials' range or fixes them.", "At a charge of 0 the defect can capture an electron from the conduction-band bottom, which frees 1.50 eV. The atoms then move, by 3.7 amu^½ Å in mass-weighted distance, and give 0.23 eV to phonons, so the emission peaks at 1.27 eV. Of that relaxation, 0.09 eV is the correction for the cell's size, mostly for the ions' polarisation beyond it. The motion and its forces are only those within the cell. By the forces that set off that motion, the phonons' mean energy is 23 meV, and so the Huang–Rhys factor is 10. That makes the band 0.17 eV wide at half its height in the cold, and 0.27 eV at 300 K. The two states' parabolas cross 1.7 eV up, which is the classical barrier to capture without light. Any error in HSE06's gap passes into these energies. Stiff modes rule the phonons' mean energy, so the Huang–Rhys factor is a lower bound. The electron is taken from its band's edge, though by this method it first traps itself in this crystal, by 0.94 eV, which would lower the zero-phonon line by as much. In our tests in GaN, this method's emission peaks were 0.15 to 0.9 eV too low.", "Br₂ is taken as no richer than at 1000 K and 1 bar, and all else is at 0 K. With the Fermi level less than 0.28 eV below the conduction-band bottom its energy is below zero, so it would form until it had pushed the Fermi level back. The supercell's shape and volume were held, and the strain around this Br reaches its images, so the formation energies may be too high or too low.", "Only the nearest neighbours are listed, so longer bonds may be left out. HSE06 often makes so wide a gap too narrow, by a few tenths of an eV or, in the widest, by over 2 eV, so levels may lie further from one edge or both than is given, and one just inside the true gap may be missed. The edges' error also passes into the formation energies of charged states, and of those with a shallow or localised carrier."], "on_the_method": {"known_error": "Twenty donors' levels were 0.15 eV from measured ones on average, but the seven deeper than 0.1 eV were 0.4 off and the worst 1.4; formation energies were 0.5 eV off for Schottky and Frenkel pairs, nearly all in halides, and a like calculation of neutral oxygen vacancies was 0.8 eV off."}}, "run_times": {"this_property": ["Our DFT code, r²SCAN single point (24 atoms, 16 k-points): 16 s on 4 vCPUs (AMD EPYC).", "Our DFT code, r²SCAN single point (24 atoms, 60 k-points): 18 s on 16 vCPUs (AMD EPYC).", "Our DFT code, r²SCAN single point with band energies, 3 runs (24 atoms, 16 k-points): from 12 s (bands at 19 k-points) to 35 s (bands at 48 k-points) on 16 vCPUs (AMD EPYC), summing to 64 s.", "Our DFT code, HSE06 single point with band energies (24 atoms, 20 k-points, bands at 3 k-points): 5.0 min on 32 vCPUs (Intel Xeon).", "Our DFT code, r²SCAN single point with band energies (24 atoms, 54 k-points, bands at 4 k-points): 11 s on 16 vCPUs (AMD EPYC).", "Our DFT code, r²SCAN DFPT Γ-point phonons, permittivity and Born charges with their ground state (24 atoms, 30 k-points, further k-points of its own for the field's response): 2.4 min on 16 vCPUs (AMD EPYC).", "pydefect, finite-size charge corrections, 15 runs: 2 to 3 s each on 4 vCPUs, summing to 37 s.", "Its runs, timed or not, include those on the perfect crystal, and any on an element, but not those behind its hull of competing phases."]}}